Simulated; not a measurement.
{"series": "B in the voids of amorphous equal alloys of Ru", "what_changes": "the other metal", "about": "These values are gathered from the members' own records, and the series may have further members that aren't given here. A pair of members is compared in the methods that have both. The methods disagree on it if two put it in opposite orders, each by more than any stated margin, and it's otherwise too close to tell if one is within that margin. Signs are counted likewise. A percentage is null where the mean size is within the margin. Agreement between methods doesn't show that they're right.", "quantities": [{"quantity": "the mean solution energy of an extra atom that was put into a void, against its element, in eV", "methods_and_checks": ["Plane-wave PAW DFT, on paths that a learned potential proposed, in cells of 100 to 120 atoms that learned potentials quenched. The other methods are single points on them, and PBEsol's and RPBE's are scaled to their own volumes. This missed its check. In 16 scored cases in glasses of metals alone, the main method's mean barrier was on average 48% from the measured activation energy of diffusion (Hahn et al., 1987; Dörner and Mehrer, 1991; Sharma et al., 1994; Faupel et al., 2003; Rigoni et al., 2024), and too low in all, where our mark was 20%. So these single hops' barriers and rates shouldn't be taken for those of long-range diffusion. Changes between guests in one glass were off by a mean of 0.18 eV, or 65% of their measured size, and 8 of the 8 over 0.3 eV had the right sign. Ag's mean barrier in CuZr was 32% over a doubtful measurement that we had set aside beforehand. No solution energy was checked. Sites differ, so in nitrides and carbides a case's mean solution energy has a standard error of about 0.24 eV (34% of its typical size), and its mean barrier one of 0.23 eV (18%). In other hosts those are 0.16 eV (26%) and 0.18 eV (16%)."], "members": [{"member": "amorphous Ru₅₀Ti₅₀", "note": "5 of 6 places gave a value. Its record has doubts on 1 of 6 places.", "r²SCAN": -0.72, "PBEsol": -0.8, "RPBE": -0.68}, {"member": "amorphous Ru₅₀Zr₅₀", "r²SCAN": -0.78, "PBEsol": -0.81, "RPBE": -0.71}, {"member": "amorphous Ru₅₀Ta₅₀", "r²SCAN": -1.14, "PBEsol": -1.2, "RPBE": -1.07}], "agreement": {"margin": 0.05, "all methods": {"on_each_member's_sign": {"agree": 3, "disagree": 0}, "on_each_pair's_order": {"agree": 2, "disagree": 0, "too_close_to_tell": 1}}, "PBEsol against r²SCAN": {"on_each_member's_sign": {"agree": 3, "disagree": 0}, "on_each_pair's_order": {"agree": 2, "disagree": 0, "too_close_to_tell": 1}, "mean_difference": -0.0567, "mean_absolute_difference_as_percent_of_the_mean_size": 6.4, "mean_absolute_difference_in_changes_between_members_as_percent_of_their_mean_size": 11.9}, "RPBE against r²SCAN": {"on_each_member's_sign": {"agree": 3, "disagree": 0}, "on_each_pair's_order": {"agree": 2, "disagree": 0, "too_close_to_tell": 1}, "mean_difference": 0.06, "mean_absolute_difference_as_percent_of_the_mean_size": 6.8, "mean_absolute_difference_in_changes_between_members_as_percent_of_their_mean_size": 7.1}}}, {"quantity": "the mean barrier of the lowest single hop that was found from where it came to rest, in eV", "methods_and_checks": ["Plane-wave PAW DFT, on paths that a learned potential proposed, in cells of 100 to 120 atoms that learned potentials quenched. The other methods are single points on them, and PBEsol's and RPBE's are scaled to their own volumes. This missed its check. In 16 scored cases in glasses of metals alone, the main method's mean barrier was on average 48% from the measured activation energy of diffusion (Hahn et al., 1987; Dörner and Mehrer, 1991; Sharma et al., 1994; Faupel et al., 2003; Rigoni et al., 2024), and too low in all, where our mark was 20%. So these single hops' barriers and rates shouldn't be taken for those of long-range diffusion. Changes between guests in one glass were off by a mean of 0.18 eV, or 65% of their measured size, and 8 of the 8 over 0.3 eV had the right sign. Ag's mean barrier in CuZr was 32% over a doubtful measurement that we had set aside beforehand. No solution energy was checked. Sites differ, so in nitrides and carbides a case's mean solution energy has a standard error of about 0.24 eV (34% of its typical size), and its mean barrier one of 0.23 eV (18%). In other hosts those are 0.16 eV (26%) and 0.18 eV (16%)."], "members": [{"member": "amorphous Ru₅₀Ti₅₀", "note": "5 of 6 places gave a value. Its record has doubts on 1 of 6 places.", "r²SCAN": 0.79, "PBEsol": 0.89, "RPBE": 0.75}, {"member": "amorphous Ru₅₀Zr₅₀", "r²SCAN": 0.72, "PBEsol": 0.75, "RPBE": 0.68}, {"member": "amorphous Ru₅₀Ta₅₀", "r²SCAN": 1.13, "PBEsol": 1.16, "RPBE": 1.04}], "agreement": {"margin": 0.05, "all methods": {"on_each_member's_sign": {"agree": 3, "disagree": 0}, "on_each_pair's_order": {"agree": 3, "disagree": 0}}, "PBEsol against r²SCAN": {"on_each_member's_sign": {"agree": 3, "disagree": 0}, "on_each_pair's_order": {"agree": 3, "disagree": 0}, "mean_difference": 0.0533, "mean_absolute_difference_as_percent_of_the_mean_size": 6.1, "mean_absolute_difference_in_changes_between_members_as_percent_of_their_mean_size": 17.1}, "RPBE against r²SCAN": {"on_each_member's_sign": {"agree": 3, "disagree": 0}, "on_each_pair's_order": {"agree": 3, "disagree": 0}, "mean_difference": -0.0567, "mean_absolute_difference_as_percent_of_the_mean_size": 6.4, "mean_absolute_difference_in_changes_between_members_as_percent_of_their_mean_size": 12.2}}}, {"quantity": "the mean energy at that hop's top, against the guest's element, in eV", "methods_and_checks": ["Plane-wave PAW DFT, on paths that a learned potential proposed, in cells of 100 to 120 atoms that learned potentials quenched. The other methods are single points on them, and PBEsol's and RPBE's are scaled to their own volumes. This missed its check. In 16 scored cases in glasses of metals alone, the main method's mean barrier was on average 48% from the measured activation energy of diffusion (Hahn et al., 1987; Dörner and Mehrer, 1991; Sharma et al., 1994; Faupel et al., 2003; Rigoni et al., 2024), and too low in all, where our mark was 20%. So these single hops' barriers and rates shouldn't be taken for those of long-range diffusion. Changes between guests in one glass were off by a mean of 0.18 eV, or 65% of their measured size, and 8 of the 8 over 0.3 eV had the right sign. Ag's mean barrier in CuZr was 32% over a doubtful measurement that we had set aside beforehand. No solution energy was checked. Sites differ, so in nitrides and carbides a case's mean solution energy has a standard error of about 0.24 eV (34% of its typical size), and its mean barrier one of 0.23 eV (18%). In other hosts those are 0.16 eV (26%) and 0.18 eV (16%)."], "members": [{"member": "amorphous Ru₅₀Ti₅₀", "note": "5 of 6 places gave a value. Its record has doubts on 1 of 6 places.", "r²SCAN": 0.07, "PBEsol": 0.09, "RPBE": 0.07}, {"member": "amorphous Ru₅₀Zr₅₀", "r²SCAN": -0.06, "PBEsol": -0.05, "RPBE": -0.03}, {"member": "amorphous Ru₅₀Ta₅₀", "r²SCAN": -0.01, "PBEsol": -0.04, "RPBE": -0.02}], "agreement": {"margin": 0.05, "all methods": {"on_each_member's_sign": {"agree": 1, "disagree": 0, "too_close_to_tell": 2}, "on_each_pair's_order": {"agree": 2, "disagree": 0, "too_close_to_tell": 1}}, "PBEsol against r²SCAN": {"on_each_member's_sign": {"agree": 1, "disagree": 0, "too_close_to_tell": 2}, "on_each_pair's_order": {"agree": 2, "disagree": 0, "too_close_to_tell": 1}, "mean_difference": 0.0, "mean_absolute_difference_as_percent_of_the_mean_size": null, "mean_absolute_difference_in_changes_between_members_as_percent_of_their_mean_size": 38.5}, "RPBE against r²SCAN": {"on_each_member's_sign": {"agree": 1, "disagree": 0, "too_close_to_tell": 2}, "on_each_pair's_order": {"agree": 2, "disagree": 0, "too_close_to_tell": 1}, "mean_difference": 0.00667, "mean_absolute_difference_as_percent_of_the_mean_size": null, "mean_absolute_difference_in_changes_between_members_as_percent_of_their_mean_size": 30.8}}}]}